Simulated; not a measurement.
{"film": "amorphous In–Zn oxide (In:Zn = 1:2)", "defect": "an oxygen vacancy", "method": "Plane-wave PAW DFT in VASP 6.6.1, with the potentials In_d, Ga_d_GW, Zn, O and H, at 450 eV, in a periodic amorphous cell of about 72 metal atoms, made self-consistent at the one k-point (¼, ¼, ¼). Each run begins with a rough one in PBEsol, which in a charged cell gives a BRMIX warning, as it starts from neutral atoms. Every run is a single point at a structure that r²SCAN relaxed in our DFT code, in a cell that a learned potential had quenched. A defect's structure is a minimum from a search about one site. It needn't be the lowest there, nor its charge the stable one. The cell has one defect for about 100 O, and a uniform background cancels any charge. Its O are matched to the perfect film's by the least movement, which also names any vacant site, and a distance from the defect is from the nearest of that site and its H. The O K edge is the absorption of X-rays by one O's 1s electron, in the dipole approximation, as the mean of three polarisations. The cell is made self-consistent, without spin, with a whole 1s electron or half of one taken from that O and from the cell, in the meta-GGA r²SCAN or LAK. With that density held, the empty levels are found at four special k-points. A line's energy is its level, plus the cost in total energy of the whole hole in the same functional, plus one constant for each method, which puts crystalline ZnO's highest peak at 537.6 eV, the median of seven published spectra, which span 1.1 eV. Lines are Gaussians, 1 eV wide at half height, and there are no vibrations or excitations of a second electron. Everything is for 528 to 548 eV. The edge is where the cross-section first reaches 0.25 Mb, the mean energy is weighted by it, and a peak is a maximum that stands out by 3% of the highest. An initial-state shift is the depth of r²SCAN's 1s level with no hole, less the mean in the perfect cell. For that, the levels of the half of the atoms that lie furthest from the defect are aligned with the perfect cell's. The O is the hydroxyl's, or at a vacancy the one within 4 Å whose level the vacancy changes most, up or down. It's compared with the O at the same site of the perfect film. A film's spectrum would be the mean over all its O. The initial-state shifts aren't corrected for the charged defect's periodic images or background. In, Ga and Zn count as bonded to O within 2.65, 2.35 and 2.5 Å, and to H within 2.45, 2.2 and 2.25, and H to O within 1.3.", "film's_making": "The film is modelled by 7 cubic, periodic and stoichiometric cells of 156 atoms, with no surface and no hydrogen of their own. A learned potential cooled each from a melt, at 10 K/ps from 1,900 to 700 K, at no pressure. 1 more of this film's cells was dropped for beginning to crystallise. r²SCAN relaxed the cells to zero pressure, though a cube keeps a shear stress of about 1 GPa, and aged them: it put a vacancy (neutral, and +2) or a proton at each O, or a hydride beside each metal atom, relaxed, undid that and relaxed again, and kept any form that was over 0.04 eV lower with no O–O or metal–metal bond. A wider search can still find lower ones. A sputtered or ALD film isn't made so, and its structure may differ.", "known_errors": "At three sites in r²SCAN with a whole hole, a 3×3×3 mesh in place of the four k-points changed the cross-section by 1% on average, and moved the edge and peaks by at most 0.1 eV, though a faint peak can come or go. No larger cell was tried, and no second code has repeated a spectrum.", "lab_check": "Six measured peaks of crystalline β-Ga₂O₃, In₂O₃ and Mg(OH)₂ were compared with our nearest ones. On the scale that we had fixed beforehand, from the highest peaks of ZnO and MgO, r²SCAN's with a whole hole were 1.0 eV off on average, or 30% of the peaks' spacing, which misses our bar of 15%. That matched different peaks of MgO, so after seeing the spectra we set the scale here on ZnO alone. On it the miss is 0.5 eV (15%) with a whole hole in either functional, which is no fresh test. Half a hole does as well on the oxides, but gives no separate first peak in the hydroxide. The heights weren't checked, and we found no measured spectrum of a film like these or of a defect.", "series": "O K edges: oxygen vacancies in amorphous In–Zn oxide (In:Zn = 1:2)", "cell": {"name": "cell 3, site 97", "atoms_with_no_defect": "In24 Zn48 O84", "side_Å": 12.44, "film's_density_g/cm³": 6.17}, "charge": "+2", "metals_about_the_vacant_site_in_the_perfect_film": "In2Zn2", "atoms_within_4_Å_of_the_defect_or_described_below,_by_their_numbers_in_this_cell,_xyz_in_Å": "the vacant site: 0.00 0.00 0.00; O 126: -1.75 -0.71 0.74; In 7: -0.22 0.89 -2.18; In 17: -0.80 -2.26 -0.39; Zn 65: 2.49 -0.06 -0.24; Zn 42: -0.90 -0.09 2.36; O 125: -0.78 -1.14 -2.23; O 150: 2.08 1.42 0.82; Zn 30: -2.57 1.07 0.29; O 79: 2.10 -1.62 -1.28; O 148: 0.87 -0.87 2.77; O 106: -2.44 0.93 -1.74; O 130: 0.28 2.82 -1.60; Zn 43: 1.60 0.96 2.67; Zn 35: 1.33 3.05 0.01; O 138: 0.67 -3.22 0.78; O 78: -0.20 1.62 3.11; O 74: -1.99 2.88 0.38; O 152: 1.84 0.99 -2.87; Zn 40: 1.93 -2.26 2.01; O 101: 3.40 -1.25 1.18", "about_this_form": ["The perfect film here is a lower form of the cell, to which the search for this defect led.", "The film doesn't go back once this defect is undone, so its changes include a lasting rearrangement."], "O": "atom 126", "is": "the most changed O within 4 Å", "neighbours_(and_how_many_O_each_metal_has)": "Zn at 1.93 Å (4 O), Zn at 2.01 Å (5 O), Zn at 2.10 Å (4 O), In at 2.14 Å (5 O)", "from_the_defect_Å": 2.03, "in_the_perfect_film": "Zn at 1.93 Å (4 O), Zn at 2.05 Å (4 O), Zn at 2.05 Å (4 O), Zn at 2.10 Å (5 O)", "moved_from_there_Å": 0.95, "initial-state_shift_in_r²SCAN_eV": 0.61, "of_which_the_change_from_the_perfect_film_eV": 0.69, "absorption_in_the_perfect_film": {"cross-section_in_Mb_at_every_0.5_eV_from_528_eV": {"r²SCAN, whole hole": "0.00 0.00 0.00 0.00 0.01 0.03 0.09 0.20 0.36 0.58 0.78 0.91 0.95 0.94 0.90 0.89 0.88 0.90 0.84 0.70 0.58 0.53 0.47 0.48 0.49 0.44 0.37 0.32 0.31 0.33 0.35 0.36 0.39 0.45 0.50 0.53 0.55 0.55 0.50 0.45 0.41", "r²SCAN, half a hole": "0.00 0.00 0.00 0.01 0.03 0.08 0.15 0.26 0.40 0.56 0.73 0.87 0.94 0.97 0.97 1.03 1.10 1.10 1.03 0.90 0.80 0.69 0.63 0.65 0.63 0.55 0.45 0.39 0.39 0.39 0.38 0.39 0.46 0.53 0.57 0.61 0.65 0.63 0.57 0.50 0.46", "LAK, whole hole": "0.00 0.00 0.00 0.00 0.01 0.03 0.10 0.21 0.38 0.61 0.80 0.90 0.92 0.90 0.86 0.86 0.87 0.88 0.80 0.66 0.55 0.51 0.45 0.46 0.47 0.43 0.36 0.30 0.29 0.31 0.34 0.35 0.37 0.43 0.49 0.52 0.54 0.54 0.50 0.45 0.41"}, "peaks_in_eV_(and_Mb)": {"r²SCAN, whole hole": "534.1 (0.95), 546.2 (0.56)", "r²SCAN, half a hole": "536.2 (1.11), 546.1 (0.65)", "LAK, whole hole": "534.0 (0.92), 539.9 (0.47), 546.2 (0.55)"}, "edge_eV": {"r²SCAN, whole hole": 531.69, "r²SCAN, half a hole": 531.46, "LAK, whole hole": 531.63}, "mean_energy_eV": {"r²SCAN, whole hole": 538.69, "r²SCAN, half a hole": 538.79, "LAK, whole hole": 538.65}}, "absorption_with_the_defect": {"cross-section_in_Mb_at_every_0.5_eV_from_528_eV": {"r²SCAN, whole hole": "0.00 0.00 0.00 0.00 0.00 0.01 0.05 0.13 0.29 0.49 0.73 1.02 1.05 0.87 0.80 0.83 0.90 0.97 0.93 0.88 0.74 0.59 0.52 0.49 0.50 0.50 0.47 0.42 0.36 0.34 0.34 0.33 0.30 0.29 0.30 0.30 0.30 0.29 0.29 0.31 0.33", "r²SCAN, half a hole": "0.00 0.00 0.00 0.00 0.01 0.04 0.11 0.22 0.35 0.46 0.64 0.94 1.05 0.93 0.86 0.89 1.03 1.11 1.16 1.12 0.95 0.81 0.72 0.69 0.67 0.66 0.62 0.53 0.47 0.44 0.41 0.37 0.36 0.36 0.36 0.34 0.33 0.33 0.33 0.36 0.37", "LAK, whole hole": "0.00 0.00 0.00 0.00 0.00 0.02 0.06 0.16 0.31 0.51 0.77 1.03 1.00 0.81 0.76 0.80 0.87 0.95 0.89 0.84 0.72 0.57 0.50 0.47 0.48 0.48 0.46 0.41 0.36 0.32 0.33 0.32 0.29 0.28 0.29 0.29 0.29 0.29 0.29 0.30 0.33"}, "peaks_in_eV_(and_Mb)": {"r²SCAN, whole hole": "533.8 (1.08), 536.5 (0.97)", "r²SCAN, half a hole": "533.9 (1.05), 537.1 (1.17)", "LAK, whole hole": "533.7 (1.06), 536.5 (0.95)"}, "edge_eV": {"r²SCAN, whole hole": 531.9, "r²SCAN, half a hole": 531.61, "LAK, whole hole": 531.82}, "mean_energy_eV": {"r²SCAN, whole hole": 538.18, "r²SCAN, half a hole": 538.37, "LAK, whole hole": 538.13}}, "change_from_the_perfect_film_eV": {"edge": {"r²SCAN, whole hole": 0.21, "r²SCAN, half a hole": 0.14, "LAK, whole hole": 0.19}, "mean energy": {"r²SCAN, whole hole": -0.51, "r²SCAN, half a hole": -0.42, "LAK, whole hole": -0.53}}, "run_times": ["r²SCAN ground state, with core levels and field gradients, in VASP, 2 runs (155 to 156 atoms): 456 to 607 s each on 16 vCPUs (Intel Xeon).", "r²SCAN single point with a core hole, and its absorption at that density, in VASP, 2 runs (155 to 156 atoms): 1,214 to 2,099 s each on 16 vCPUs (AMD EPYC).", "r²SCAN single point with half a core hole, and its absorption at that density, in VASP, 2 runs (155 to 156 atoms): 1,101 to 1,851 s each on 16 vCPUs (AMD EPYC).", "LAK single point with a core hole, and its absorption at that density, in VASP, 2 runs (155 to 156 atoms): 1,491 to 1,709 s each on 16 vCPUs (AMD EPYC).", "LAK ground state, with core levels and field gradients, in VASP, 2 runs (155 to 156 atoms): 733 to 822 s each on 16 vCPUs (AMD EPYC, Intel Xeon)."]}